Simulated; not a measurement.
{"formula": "LiGdYbS3", "space_group": "C2/m", "property": "relaxed structure and formation energy", "method": {"name": "r²SCAN", "program": "dft", "known_error": "On compounds other than oxides and halides in our tests, it missed measured formation enthalpies by 0.06 eV per atom and volumes by 1.6% on average. Its competing phases and elements may have used any of our builds. Put on one zero, their energies agreed within 0.13 meV per atom in nine of ten, but about one magnetic run in fifty ended in another state."}, "notes": ["The values with spin–orbit coupling rest on a further run, with no atom moved and the spins started along c. All the others leave it out.", "The hull is built from a list of measured and predicted phases of these elements, in the same method. Most of those were relaxed by a learned potential and then loosely by DFT, which in a few left the potential's cell as it was.", "A label such as S1 counts that element's sites, in the structure's order.", "Our list of phases has no other structure of this formula, so none was compared.", "r²SCAN binds trivalent Yb too weakly, by about 0.6 eV for each Yb atom beyond its usual error, and divalent YbCl₂ by 0.4, in our tests against measurement.", "r²SCAN can choose the wrong magnetic order in a metal."], "caution": "Some of these results are doubtful; see the notes after them.", "structure": {"cell": {"a": 16.822, "b": 3.837, "c": 8.022, "beta": 104.11}, "sites": [["Li", "4i", -0.0032, 0, 0.6978], ["Gd", "4i", 0.3334, 0, 0.4038], ["Yb", "4i", 0.3673, 0, 0.9332], ["S", "2a", 0, 0, 0], ["S", "2d", 0, 0.5, 0.5], ["S", "4i", 0.1651, 0, 0.344], ["S", "4i", 0.177, 0, 0.8406]], "relaxed_in": "r²SCAN", "before_relaxation": {"source": "a calculated one from the Open Quantum Materials Database", "space_group": "C2/m", "cell": {"a": 16.833, "b": 3.871, "c": 8.075, "beta": 104.51}, "sites": [["Li", "4i", 0.0015, 0, 0.7016], ["Gd", "4i", 0.3333, 0, 0.4047], ["Yb", "4i", 0.3705, 0, 0.936], ["S", "2a", 0, 0, 0], ["S", "2d", 0, 0.5, 0.5], ["S", "4i", 0.1651, 0, 0.3469], ["S", "4i", 0.1765, 0, 0.835]]}}, "values": {"formation_energy_eV_per_atom": -2.161, "energy_above_hull_meV_per_atom": 41, "cohesive_energy_eV_per_atom": 4.91, "band_gap_eV": 0.0, "states_at_fermi_level_per_eV_per_atom": null, "unenhanced_sommerfeld_coefficient_mJ_per_K2_per_mol_of_atoms": null, "density_g_per_cm3": 5.73, "volume_Å3_per_atom": 20.92, "magnetic_order": "antiferromagnetic", "kind_of_order_is_decided_in_this_method": false, "net_moment_μB_per_formula_unit": 0.0, "formation_energy_with_spin_orbit_eV_per_atom": -2.157, "band_gap_with_spin_orbit_eV": 0.0, "states_at_fermi_level_with_spin_orbit_per_eV_per_atom": null, "dimensions_of_bonding": 3, "is_polar": false, "nearest_neighbours_Å": {"Li–S": 2.41, "Gd–S": 2.72, "Yb–S": 2.86}, "neighbours": {"Li": "5 S at 2.41 to 2.97 Å", "Gd": "6 S (3 at 2.72, 1 at 2.75 and 2 at 2.78 Å) [GdS₆ octahedron, angles 87 to 95°]", "Yb": "7 S (2 at 2.86, 4 at 2.89 and 1 at 3.11 Å)", "S1": "2 Li at 2.41 Å (180° apart) and 4 Yb at 2.89 Å", "S2": "4 Li at 2.50 Å and 2 Gd at 2.72 Å", "S3": "1 Li at 2.66 Å, 3 Gd (1 at 2.75 and 2 at 2.78 Å) and 2 Yb at 2.89 Å", "S4": "2 Gd at 2.72 Å, 3 Yb (2 at 2.86 and 1 at 3.11 Å) and 1 Li at 2.97 Å"}, "shortest_distances_of_other_pairs_Å": {"Li–Li": 3.2, "Li–Gd": 3.69, "Li–Yb": 3.74, "Gd–Gd": 3.84, "Yb–Yb": 3.84, "Gd–Yb": 3.95}, "lowest_mixture_of_other_formulas": [{"formula": "LiGdS2", "space_group": "R-3m", "share_of_atoms": 0.667, "formation_energy_eV_per_atom": -2.071, "structure_is_from": "the Materials Project"}, {"formula": "YbS", "space_group": "Fm-3m", "share_of_atoms": 0.333, "formation_energy_eV_per_atom": -2.462, "structure_is_from": "the Materials Project"}], "energy_above_that_mixture_meV_per_atom": 41}, "notes_on_the_results": {"notes": ["DFT reaches this structure both by itself and after a learned potential has taken the relaxation's first steps. No distortion of lower symmetry was looked for, except any that an order of spins or orbitals brings, so the crystal may be unstable against one.", "Through its 5 S, Li shares edges with 1 Li, 4 Gd and 4 Yb, and corners with 5 Li (Li–S–Li 100 to 180°), 1 Gd and 1 Yb. Through its 6 S, Gd shares edges with 4 Li, 4 Gd and 4 Yb, and corners with 1 Li, 1 Gd (Gd–S–Gd 180°) and 4 Yb. Through its 7 S, Yb shares faces with 2 Yb, edges with 4 Li, 4 Gd and 3 Yb, and corners with 1 Li, 4 Gd and 2 Yb.", "The formation energy is relative to bcc Li, ferromagnetic hcp Gd, fcc Yb and orthorhombic S₈.", "The magnetic order is undecided, since the lowest states are too close to rank with confidence.", "It has no gap, as the valence and conduction bands overlap, by at least 0.18 eV. r²SCAN puts ytterbium's filled 4f states too high, which often closes a gap. In that functional the crystal's electrons nearly fill whole bands, so the real one may well be a semiconductor.", "No value is given for the states at the Fermi level or the Sommerfeld coefficient, since the states vary too steeply with energy there for an average to describe them."]}, "run_times": {"relaxation_and_ground_state": ["The learned potential PET-OMat, first guess at the structure, which DFT may not use (12 atoms): 7 s on 4 vCPUs (Intel Xeon).", "r²SCAN single point, 2 runs (12 atoms, 36 k-points, spin-polarised): 20 to 22 s each on 4 vCPUs (Intel Xeon).", "r²SCAN single point, 15 runs (spin-polarised): from 10 s (12 atoms, 160 k-points, light settings) to 42 s (12 atoms, 405 k-points) on 16 vCPUs, summing to 4.5 min.", "r²SCAN relaxation, 2 runs (12 atoms, spin-polarised): 8 s (80 k-points, 5 steps) and 15 s (160 k-points, 7 steps) on 16 vCPUs (AMD EPYC).", "r²SCAN single point with band energies (12 atoms, 405 k-points, bands at 239 k-points, spin-polarised): 31 s on 16 vCPUs (AMD EPYC).", "r²SCAN single point with density of states (12 atoms, 96 k-points, 768-point k-mesh for the density of states, spin-polarised): 58 s on 16 vCPUs (Intel Xeon).", "r²SCAN+SOC single point with density of states (12 atoms, 96 k-points, 768-point k-mesh for the density of states): 5.1 min on 16 vCPUs (Intel Xeon).", "Together these used 3.1 vCPU-hours."]}}